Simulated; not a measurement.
{"formula": "Hf0.733Zr0.267S3", "space_group": "P2_1/m", "property": "random alloy", "of": {"alloy": "Hf1-xZrxS3", "x": 0.267}, "method": {"name": "r²SCAN+rVV10 on a special quasirandom cell of 120 atoms, at 0 K and without the entropy of mixing; the gap is HSE06's without spin–orbit coupling, self-consistent on one k-point, plus what a dense mesh adds in the end members, and with degenerate band edges averaged", "program": "The DFT code, and icet 4.0 for the arrangement", "known_error": "In our tests on 150 semiconductors to which it gave 1 to 4 eV, HSE06 missed the measured gap by 0.3 eV on average, and was up to about 1 eV too narrow in ionic ones; in 15 alloys, mostly of tetrahedral semiconductors, its bowing was 0.2 eV off on average."}, "notes": ["The distances are means over each shared site's 8 nearest atoms.", "Coordinates of k are in the reciprocal axes of the conventional cell."], "structure": {"cell": {"a": 5.117, "b": 3.607, "c": 8.997, "beta": 97.4}, "sites": [[{"Hf": 0.733, "Zr": 0.267}, "2e", 0.2152, 0.25, 0.3454], ["S", "2e", 0.0291, 0.25, 0.8277], ["S", "2e", 0.6239, 0.25, 0.8304], ["S", "2e", 0.7376, 0.25, 0.4464]], "relaxed_in": "r²SCAN+rVV10", "starting_structure": "one between the relaxed HfS3 and ZrS3, both begun in the structure of HfS3, which is a calculated one from the Materials Project"}, "values": {"band_gap_eV": 1.96, "band_gap_with_spin_orbit_eV": 1.96, "gap_type": "indirect", "valence_top_at": "near k = (0.2, 0, −0.05)", "conduction_bottom_at": "zone-boundary point k = (0, 0, 0.5)", "least_direct_gap_eV": 2.02, "gaps_to_the_conduction_edge_at_other_points_eV": {"Γ": 2.0, "zone-boundary point k = (0.5, 0, 0)": 2.32, "zone-boundary point k = (0.5, 0, −0.5)": 2.46}, "bowing_at_this_x_eV": 0.06, "end_members_gaps_in_this_structure_eV": {"HfS3": 1.97, "ZrS3": 1.98}, "mixing_energy_meV_per_atom": 0.1, "interaction_parameter_eV_per_shared_site": 0.003, "formation_energy_eV_per_atom": -1.405, "density_g_per_cm3": 5.07, "volume_Å3_per_atom": 20.58, "volume_above_vegards_law_percent": 0.1, "mean_nearest_neighbour_distances_Å": {"Hf–S": 2.62, "Zr–S": 2.64}}, "ground_state": {"method": "r²SCAN+rVV10", "program": "dft", "energy_above_hull_meV_per_atom": 0}, "notes_on_the_results": {"notes": ["The structure is the supercell's average, in HfS3's symmetry, and the atoms lie up to 0.04 Å from its sites. A learned potential took the relaxation's first steps, and DFT finished it.", "The formation energy is relative to ω-Zr (lower in r²SCAN+rVV10 than its usual form), hcp Hf and orthorhombic S₈."]}, "run_times": {"this_property": ["r²SCAN+rVV10 single point, 2 runs (8 atoms): 5 s (40 k-points) and 16 s (60 k-points, spin-polarised) on 4 vCPUs.", "r²SCAN+rVV10 relaxation, 2 runs (8 atoms): 10 s (60 k-points, 7 steps) and 31 s (252 k-points, 4 steps) on 4 vCPUs (Intel Xeon).", "r²SCAN+rVV10 single point with band energies (8 atoms, 60 k-points, bands at 126 k-points): 14 s on 16 vCPUs (Intel Xeon).", "r²SCAN+rVV10 single point with band energies, 2 runs (8 atoms, 60 k-points): 8 s (bands at 32 k-points) and 17 s (bands at 11 k-points) on 4 vCPUs.", "r²SCAN+rVV10+SOC single point with band energies (8 atoms, 40 k-points, bands at 12 k-points): 23 s on 4 vCPUs (Intel Xeon Platinum 8488C).", "The learned potential PET-MAD, first guess at the structure, which DFT may not use (8 atoms): 11 s on 4 vCPUs (AMD EPYC).", "r²SCAN+rVV10 single point, 3 runs (8 atoms): from 5 s (120 k-points) to 7 s (60 k-points, spin-polarised) on 4 vCPUs (AMD EPYC), summing to 18 s.", "r²SCAN+rVV10 relaxation (8 atoms, 60 k-points, 8 steps): 9 s on 4 vCPUs (AMD EPYC).", "r²SCAN+rVV10 relaxation, 2 runs: 6 s (8 atoms, 210 k-points, 3 steps) and 4.6 min (120 atoms, 2×2×2 k-mesh, 7 steps) on 16 vCPUs.", "r²SCAN+rVV10 single point with band energies, 2 runs: 3 s (8 atoms, 60 k-points, bands at 125 k-points) and 36 s (120 atoms, 1 k-point, bands at 5 k-points) on 16 vCPUs (AMD EPYC).", "r²SCAN+rVV10 single point with band energies, 4 runs (8 atoms): from 3 s (60 k-points, bands at 10 k-points) to 4 s (60 k-points, bands at 38 k-points) on 4 vCPUs (AMD EPYC), summing to 13 s.", "The learned potential PET-MAD, relaxations of the shaken end members, with the choice of their supercell (120 atoms): 53 s on 4 vCPUs (AMD EPYC).", "HSE06 single point with band energies, 4 runs (8 atoms, bands at 5 k-points): from 10 s to 30 s (both of those: 15 k-points) on 16 vCPUs, summing to 77 s.", "icet and the learned potential PET-MAD, search for a special quasirandom structure, and its relaxation to start DFT from (120 atoms): 36 s on 4 vCPUs (Intel Xeon).", "r²SCAN+rVV10+SOC single point with band energies, 2 runs (8 atoms, 15 k-points, bands at 5 k-points): 5 to 7 s each on 4 vCPUs (AMD EPYC).", "HSE06 single point with unfolded bands (120 atoms, 1 k-point, bands at 5 k-points): 56 min on 32 vCPUs (Intel Xeon).", "Together these used 32 vCPU-hours.", "Of these, the runs added for a random alloy's supercell (methods run: r²SCAN+rVV10, a learned potential, HSE06, r²SCAN+rVV10+SOC) used 32 vCPU-hours.", "A calculation may also rest on runs that weren't added for it.", "Its runs, timed or not, include those on its pure end members."]}}